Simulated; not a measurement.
{"formula": "Ba4BiP2", "space_group": "I-42d", "property": "magnetic ground state among collinear orders", "method": {"name": "r²SCAN+rVV10", "program": "dft", "known_error": "On metals with no moment on V to Ni or in an f shell in our tests, it told rightly whether a magnet has a net moment or is an antiferromagnet in 4 of 7, gave moments to 7 of 18 that have no magnetic order, and made weak magnets' moments several times too large. Its competing phases and elements may have used any of our builds. Put on one zero, their energies agreed within 0.13 meV per atom in nine of ten, but about one magnetic run in fifty ended in another state."}, "notes": ["The moments are spins alone, and a site's is that within a sphere whose radius is about 0.4 of its atom's shortest bond.", "The values with spin–orbit coupling rest on a further run, with no atom moved and the spins started along c. All the others leave it out."], "caution": "Some of these results are doubtful; see the notes after them.", "structure": {"cell": {"a": 10.041, "c": 9.992}, "sites": [["Ba", "16e", 0.0742, 0.1718, 0.3162], ["Bi", "4a", 0, 0, 0], ["P", "8d", 0.3754, 0.25, 0.125]], "relaxed_in": "r²SCAN+rVV10", "starting_structure": "a calculated one from the Alexandria database"}, "values": {"magnetic_order": "ferromagnetic", "kind_of_order_is_decided_in_this_method": false, "net_moment_μB_per_formula_unit": 0.54, "magnetisation_T": 0.025, "site_moments_μB": {"Bi": 0.14, "P": 0.1}, "spin_polarisation_at_fermi_level_percent": -34, "with_spin_orbit": {"net_spin_moment_μB_per_formula_unit": 0.0}, "without_it_on_the_same_k_points": {"net_spin_moment_μB_per_formula_unit": 0.41}, "list_of_orders": [{"order": "parallel spins", "energy_meV_per_magnetic_atom": 0}, {"order": "no moments", "energy_meV_per_magnetic_atom": 0.4}]}, "ground_state": {"method": "r²SCAN+rVV10", "program": "dft", "energy_above_hull_meV_per_atom": 89}, "notes_on_the_results": {"notes": ["By their coarse meshes of k-points, the list's energies can be several meV off.", "The polarisation is averaged over about 0.1 eV, and is negative since it favours the minority spin.", "In a separate calculation of its elastic constants at 0 K, a strain lowered the structure's energy, so it came out mechanically unstable. These values are for it undistorted.", "The magnetic order is undecided, since the lowest states are too close to rank with confidence. One of them has no moments, and the values are for another. DFT often gives a metal weak moments that the real one lacks, so this one's may not be real.", "This is the lowest state found from four collinear starts. The list's distances and energies, per Bi or P atom, are from rougher runs with fewer k-points, on the structure relaxed from parallel spins. With the full k-points, and relaxed only where that promised a gain, the best other state lies 1.2 meV per Bi or P atom higher.", "Its states at the Fermi level have no value with spin–orbit coupling, since the ground state and the further runs with it and without it don't all have the same net moment, which may or may not be the coupling's doing.", "The moments vanish in a run with spin–orbit coupling, so the magnetic order that is given may exist only without it."]}}